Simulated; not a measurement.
{"title": "Ru dissolved in TaC", "series": ["Guests in TaC, between the sites", "Guests in TaC, on the C site", "Guests in TaC, on the Ta site", "Ru in conducting carbides, between the sites", "Ru in conducting carbides, on a metal's site", "Ru in conducting carbides, on a non-metal's site"], "method": "Plane-wave PAW DFT in our DFT code, in a neutral periodic cell of the ideal crystal, of fixed size, at 0 K, with no zero-point energy or spin–orbit coupling. The learned potential PET-OMat-S 1.0 proposed starting structures, and gives none of the values. r²SCAN relaxed them with quicker settings: a 2×2×2 k-mesh, a smearing of 0.2 eV, coarser grids, larger cores for a host's late metals, and plane waves that fade out around 390 eV. r²SCAN's energies are single points at those structures, on a 5×5×5 mesh (interpolated from a coarser one) with that cutoff at 450 eV and a search for lower electronic and magnetic states, and are extrapolated from a smearing of 0.1 eV to none. PBEsol, RPBE and optB86b-vdW gave single points on the coarse mesh, with spin only where r²SCAN has moments and with those structures stretched to each one's own lattice, and take r²SCAN's correction for the mesh. Tantalum has 13 valence electrons.", "definitions": "A solution energy is that of putting one guest atom in the crystal, and is positive where that costs energy. The guest comes from hexagonal close-packed Ru. A removed host atom goes to a reservoir at either of two limits. Each is where the host meets that pure element (body-centred cubic Ta; diamond) or, if that comes first, where the other element's vacancies cost nothing. Each method has its own limits, which are named as in r²SCAN. These are outer bounds, which ignore antisites, the host's other compounds and any that the guest would form. A relaxation volume is by how much the defect would swell a free crystal, from the cell's pressure. The strain energy is roughly what that swelling would take off the solution energy, and hasn't been taken off. A route's highest saddle includes the making of any vacancy, and so is its activation energy in equilibrium, along its easiest direction. Routes and sites that aren't listed aren't compared, and may be lower.", "known_errors": "These solution energies haven't been checked against measurements. Interstitials' barriers in compounds haven't been checked against measurements. In compounds, activation energies were on average 51% off the measured ones, and 9 of 10 were too high. That misses our mark for the values. In tests, a final mesh 1.6 times as dense moved 9 solution energies by 0.03 eV on average (0.9% of their size, and 0.06 eV at most). Cells of twice the size moved 15 solution energies by 0.05 eV on average (1.4% of their size, and 0.19 eV at most). VASP in our DFT code's place moved 9 solution energies by 0.01 eV on average (0.3% of their size, and 0.03 eV at most).", "host": {"name": "TaC", "structure": "rock salt", "space_group": "Fm-3m (225)", "r²SCAN lattice constants, Å": [4.462, 4.462, 4.462], "r²SCAN bulk modulus, GPa": 336, "supercell": "128 sites, at least 12.62 Å from their images", "formation energy, eV per atom": {"r²SCAN": -0.74, "PBEsol": -0.68, "RPBE": -0.65, "optB86b-vdW": -0.7}, "r²SCAN mean Bader charges, e": {"Ta": 2.01, "C": -2.01}, "r²SCAN chemical potentials, in eV from the pure elements'": {"Ta-rich (where C vacancies cost nothing)": {"Ta": -0.85, "C": -0.63}, "C-rich": {"Ta": -1.48, "C": 0.0}}}, "sites": {"on the Ta site": {"solution energy, eV": {"against pure Ta": {"r²SCAN": 3.15, "PBEsol": 3.3, "RPBE": 3.11, "optB86b-vdW": 3.21}, "Ta-rich (where C vacancies cost nothing)": {"r²SCAN": 2.3, "PBEsol": 2.36, "RPBE": 2.23, "optB86b-vdW": 2.42}, "C-rich": {"r²SCAN": 1.67, "PBEsol": 1.93, "RPBE": 1.81, "optB86b-vdW": 1.82}}, "agreement": "r²SCAN, PBEsol, RPBE and optB86b-vdW put its value against pure Ta from 3.11 to 3.30 eV, a spread of 6% of r²SCAN's value.", "in r²SCAN": {"guest's nearest atoms' distances, Å": {"C": [2.24, 2.24, 2.24, 2.24, 2.24, 2.24]}, "guest's Bader charge, e": 0.72, "guest's Bader volume, Å³": 12.6, "guest's moment, μB": 0.0, "relaxation volume, Å³": -1.4, "those distances in the perfect crystal, Å": {"C": [2.23, 2.23, 2.23, 2.23, 2.23, 2.23]}, "guest's distance from the site, Å": 0.01, "largest move of a host atom, Å": 0.06, "strain energy of the fixed cell, eV": 0.0, "atoms around the guest (x y z from it, Å)": "C 0.00 0.00 -2.24; C 0.00 -2.24 0.01; C -2.24 0.00 0.01; C 2.24 0.00 0.01; C 0.00 2.24 0.01; C 0.00 0.00 2.24; Ta -2.21 0.01 -2.21; Ta 0.01 -2.21 -2.21; Ta -2.21 -2.21 0.01; Ta 2.22 2.22 0.00; Ta 0.00 2.22 2.22; Ta 0.00 2.23 -2.21; Ta 2.23 0.00 -2.21; Ta 2.22 0.00 2.22; Ta -2.22 2.22 0.01; Ta 2.23 -2.22 0.01; Ta -2.22 0.00 2.23; Ta 0.00 -2.22 2.23"}}, "on the C site": {"solution energy, eV": {"against pure C": {"r²SCAN": 5.56, "PBEsol": 5.57, "RPBE": 5.39, "optB86b-vdW": 5.47}, "Ta-rich (where C vacancies cost nothing)": {"r²SCAN": 4.93, "PBEsol": 5.14, "RPBE": 4.98, "optB86b-vdW": 4.87}, "C-rich": {"r²SCAN": 5.56, "PBEsol": 5.57, "RPBE": 5.39, "optB86b-vdW": 5.47}}, "agreement": "r²SCAN, PBEsol, RPBE and optB86b-vdW put its value against pure C from 5.39 to 5.57 eV, a spread of 3% of r²SCAN's value.", "in r²SCAN": {"guest's nearest atoms' distances, Å": {"Ta": [2.42, 2.42, 2.42, 2.42, 2.42, 2.42]}, "guest's Bader charge, e": -1.39, "guest's Bader volume, Å³": 16.8, "guest's moment, μB": 0.0, "relaxation volume, Å³": 13.2, "those distances in the perfect crystal, Å": {"Ta": [2.23, 2.23, 2.23, 2.23, 2.23, 2.23]}, "guest's distance from the site, Å": 0.0, "largest move of a host atom, Å": 0.19, "strain energy of the fixed cell, eV": 0.13, "atoms around the guest (x y z from it, Å)": "Ta 0.00 2.42 0.00; Ta 0.00 0.00 2.42; Ta -2.42 0.00 0.01; Ta 0.00 0.00 -2.42; Ta 2.42 0.00 0.00; Ta 0.00 -2.42 0.01; C -2.25 0.00 -2.25; C 0.00 -2.25 -2.25; C 2.25 2.25 0.00; C 0.00 2.25 -2.25; C -2.25 -2.25 0.00; C 0.00 2.25 2.26; C -2.25 2.25 0.00; C 2.26 0.00 -2.25; C 2.25 0.00 2.26; C -2.25 0.00 2.26; C 2.26 -2.26 0.00; C 0.00 -2.26 2.26"}}, "added, as an interstitial": {"solution energy, eV": {"r²SCAN": 8.91, "PBEsol": 9.11, "RPBE": 8.68, "optB86b-vdW": 8.95}, "agreement": "r²SCAN, PBEsol, RPBE and optB86b-vdW put it from 8.68 to 9.11 eV, a spread of 5% of r²SCAN's value.", "in r²SCAN": {"form": "The guest lies off the sites, 1.41 Å from the nearest. Empty or shared site: Ta (1.4 Å from the guest). An atom of Ta (2.2 Å from the guest) lies off the sites, 2.03 Å from an atom of C.", "guest's nearest atoms' distances, Å": {"C": [1.99, 1.99, 1.99, 2.43], "Ta": [2.2, 2.47, 2.47, 2.47]}, "guest's Bader charge, e": -0.05, "guest's Bader volume, Å³": 12.2, "guest's moment, μB": 0.0, "relaxation volume, Å³": 24.4, "atoms around the guest (x y z from it, Å)": "C -1.60 -0.83 -0.83; C 0.83 1.61 -0.83; C 0.83 -0.83 1.61; Ta 1.27 -1.27 -1.27; C -1.41 1.40 1.41; Ta 0.94 1.61 1.61; Ta -1.61 1.62 -0.95; Ta -1.61 -0.95 1.62; C 0.84 -0.84 -3.20; C 3.20 -0.84 -0.84; C 0.84 -3.20 -0.84; Ta -1.44 -0.82 -3.05; Ta 3.05 1.44 -0.82; Ta -1.44 -3.05 -0.82; Ta 0.82 1.44 -3.05; Ta 3.05 -0.82 1.44; Ta 0.82 -3.05 1.44", "strain energy of the fixed cell, eV": 0.44}}}, "compared": {"Ta-rich (where C vacancies cost nothing)": {"lowest of these sites": {"r²SCAN": "Ta site", "PBEsol": "Ta site", "RPBE": "Ta site", "optB86b-vdW": "Ta site"}, "each route's highest saddle over the guest on its lowest site, eV": {"as an interstitial": {"r²SCAN": 7.76, "PBEsol": 7.87, "RPBE": 7.58, "optB86b-vdW": 7.63}, "by Ta vacancies": {"r²SCAN": 7.11, "PBEsol": 7.96, "RPBE": 6.78, "optB86b-vdW": 7.65}, "by C vacancies": {"r²SCAN": 5.31, "PBEsol": 5.39, "RPBE": 5.15, "optB86b-vdW": 5.07}}, "lowest of these routes": {"r²SCAN": "by C vacancies", "PBEsol": "by C vacancies", "RPBE": "by C vacancies", "optB86b-vdW": "by C vacancies"}}, "C-rich": {"lowest of these sites": {"r²SCAN": "Ta site", "PBEsol": "Ta site", "RPBE": "Ta site", "optB86b-vdW": "Ta site"}, "each route's highest saddle over the guest on its lowest site, eV": {"as an interstitial": {"r²SCAN": 8.39, "PBEsol": 8.3, "RPBE": 7.99, "optB86b-vdW": 8.23}, "by Ta vacancies": {"r²SCAN": 6.48, "PBEsol": 7.53, "RPBE": 6.37, "optB86b-vdW": 7.05}, "by C vacancies": {"r²SCAN": 7.2, "PBEsol": 6.68, "RPBE": 6.4, "optB86b-vdW": 6.86}}, "lowest of these routes": {"r²SCAN": "by Ta vacancies", "PBEsol": "by C vacancies", "RPBE": "by Ta vacancies", "optB86b-vdW": "by C vacancies"}}}, "run_times": ["r²SCAN relaxation of the perfect supercell, in our DFT code (128 atoms): 65 s on 16 vCPUs (AMD EPYC).", "r²SCAN single points at the full cutoff, on the fine mesh with a search for lower electronic states, and on the coarse mesh, in our DFT code, 4 runs (128 to 129 atoms): 529 to 1,094 s each on 16 vCPUs (AMD EPYC).", "single points in PBEsol, RPBE, optB86b-vdW, in our DFT code, 4 runs (128 to 129 atoms): 109 to 365 s each on 8 vCPUs (AMD EPYC).", "relaxations of a reference crystal or molecule in each functional, in our DFT code, 8 runs (1 to 8 atoms): 5 to 21 s each on 8 vCPUs (AMD EPYC).", "a search for single sites' forms with the learned potential PET-OMat-S 1.0, which only proposes structures, 2 runs (128 atoms): 112 to 119 s each on 4 vCPUs (AMD EPYC, Intel Xeon).", "r²SCAN relaxations of one site, in our DFT code, 2 runs (128 atoms): 263 to 287 s each on 8 vCPUs (AMD EPYC).", "a search for forms and paths with the learned potential PET-OMat-S 1.0, which only proposes structures (129 atoms): 1,229 s on 8 vCPUs (AMD EPYC).", "a stretch of the search for the lowest path, which is many r²SCAN relaxations and elastic bands, in our DFT code (129 atoms): 2,485 s on 16 vCPUs (AMD EPYC).", "r²SCAN single points at the full cutoff, on the fine mesh with a search for lower electronic states, and on the coarse mesh, in our DFT code (129 atoms): 501 s on 32 vCPUs (AMD EPYC).", "single points in HSE06, in our DFT code (129 atoms): 45 s on one H200."]}